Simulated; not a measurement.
{"formula": "Ba2CuHfS5", "space_group": "Cmc2_1", "property": "plasma frequency and Fermi velocity", "method": {"name": "r²SCAN+rVV10", "program": "The DFT code and BoltzTraP2 26.3.1", "known_error": "In our tests on 28 metals, its plasma frequencies missed the measured ones by 13% in the median and were mostly too high, most of all in the magnets Fe and FeSn, at 1.7 and 2.6 times the measured."}, "notes": ["BoltzTraP2 interpolated the bands from 273 irreducible k-points. The sums over the Fermi surface are at 300 K, without spin–orbit coupling. The plasma frequency is Drude's, unscreened. All electrons are taken to have one mean free path λ, which isn't calculated. Correlations that make electrons heavier are left out."], "values": {"plasma_frequency_eV": 1.59, "rms_fermi_velocity_1e5_m_per_s": 2.56, "resistivity_times_mean_free_path_1e-16_ohm_m2": 51.8, "lowest_plasma_frequency_eV": 0.39, "highest_plasma_frequency_eV": 2.41, "resistivity_times_mean_free_path_along_best_axis_1e-16_ohm_m2": 23.3, "resistivity_times_mean_free_path_along_worst_axis_1e-16_ohm_m2": 822}, "structure": {"cell": {"a": 3.898, "b": 17.786, "c": 12.541}, "sites": [["Ba", "4a", 0, 0.1191, 0], ["Ba", "4a", 0, 0.1265, 0.3698], ["Cu", "4a", 0, 0.4447, 0.2551], ["Hf", "4a", 0, 0.2001, 0.6778], ["S", "4a", 0, 0.0523, 0.6654], ["S", "4a", 0, 0.2982, 0.0428], ["S", "4a", 0, 0.3062, 0.3155], ["S", "4a", 0, 0.3389, 0.683], ["S", "4a", 0, 0.4991, 0.4138]], "relaxed_in": "r²SCAN+rVV10", "starting_structure": "a calculated one from the Alexandria database"}, "ground_state": {"method": "r²SCAN+rVV10", "program": "dft", "energy_above_hull_meV_per_atom": 66, "magnetic_order": "none"}, "notes_on_the_results": {"notes": ["The plasma frequency is 2.41 eV along a, 1.27 along c and 0.39 along b, with a root mean square of 1.59. On their own k-mesh, these sums have 0.36 states per eV and atom at the Fermi level.", "The resistivity times λ is 23.3 × 10⁻¹⁶ Ω m² along a, 72.3 along c and 822 along b, with a harmonic mean of 51.8."]}, "run_times": {"this_property": ["r²SCAN+rVV10 single point with band energies, 5 runs (18 atoms, 120 k-points): from 26 s (bands at 48 k-points) to 72 s (bands at 320 k-points) on 16 vCPUs (AMD EPYC), summing to 4.5 min.", "BoltzTraP2, band interpolation and Boltzmann transport, 3 runs (18 atoms, 6 bands): from 3 s (273 irreducible k-points) to 4 s (106 irreducible k-points) on 4 vCPUs (Intel Xeon), summing to 11 s.", "Together these used 73 vCPU-minutes."]}}